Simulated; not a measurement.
{"formula": "YMnRhGe2", "space_group": "I-4m2", "property": "plasma frequency and Fermi velocity", "method": {"name": "r²SCAN", "program": "The DFT code and BoltzTraP2 26.3.1", "known_error": "In our tests on 28 metals, its plasma frequencies missed the measured ones by 13% in the median and were mostly too high, most of all in the magnets Fe and FeSn, at 1.7 and 2.6 times the measured."}, "notes": ["BoltzTraP2 interpolated the bands from 314 irreducible k-points. The sums over the Fermi surface are at 300 K, without spin–orbit coupling, averaged over magnetic domains. The plasma frequency is Drude's, unscreened. All electrons are taken to have one mean free path λ, which isn't calculated. Correlations that make electrons heavier are left out.", "These are the figures of the magnetic order that is given, and can change much with that order.", "The remaining notes are on the crystal's structure and ground state.", "r²SCAN can give a metal moments that are too large, or that the real one lacks, and can choose the wrong order."], "caution": "The crystal's structure or ground state is in some doubt; see the notes after the results.", "structure": {"cell": {"a": 4.027, "c": 10.811}, "sites": [["Y", "2a", 0, 0, 0], ["Mn", "2c", 0, 0.5, 0.25], ["Rh", "2d", 0, 0.5, 0.75], ["Ge", "4e", 0, 0, 0.3854]], "relaxed_in": "r²SCAN", "starting_structure": "a calculated one from the Alexandria database"}, "values": {"plasma_frequency_eV": 2.36, "rms_fermi_velocity_1e5_m_per_s": 3.26, "resistivity_times_mean_free_path_1e-16_ohm_m2": 31.0, "lowest_plasma_frequency_eV": 2.27, "highest_plasma_frequency_eV": 2.55, "resistivity_times_mean_free_path_along_best_axis_1e-16_ohm_m2": 25.6, "resistivity_times_mean_free_path_along_worst_axis_1e-16_ohm_m2": 34.6}, "ground_state": {"method": "r²SCAN", "program": "dft", "energy_above_hull_meV_per_atom": 0, "magnetic_order": "antiferromagnetic"}, "notes_on_the_results": {"notes": ["The plasma frequency is 2.27 eV in the ab plane and 2.55 along c, with a root mean square of 2.36. On their own k-mesh, these sums have 0.35 states per eV and atom at the Fermi level.", "The resistivity times λ is 34.6 × 10⁻¹⁶ Ω m² in the ab plane and 25.6 along c, with a harmonic mean of 31.0.", "The remaining notes are on the crystal's structure and ground state.", "In its magnetic order, a distortion shifts atoms by up to 0.01 Å, which is averaged out in the structure that is given."]}, "run_times": {"this_property": ["r²SCAN single point with band energies, 3 runs (10 atoms, 540 k-points, spin-polarised): from 36 s (bands at 134 k-points) to 56 s (bands at 320 k-points) on 16 vCPUs (AMD EPYC), summing to 2.3 min.", "BoltzTraP2, band interpolation and Boltzmann transport, 2 runs (10 atoms, 10 bands): 4 s (134 irreducible k-points) and 4 s (314 irreducible k-points) on 4 vCPUs (AMD EPYC).", "Together these used 38 vCPU-minutes."]}}